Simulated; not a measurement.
{"formula": "Hf4PSe5", "space_group": "C2/m", "property": "orbital make-up of the electronic states", "method": {"name": "r²SCAN, with Löwdin's projections of the states", "program": "our DFT code", "known_error": "In our tests on 61 crystals, our DFT code and VASP agreed within 0.05 eV on a centre and 1 point on a share nine times in ten, but another choice of orbitals often changes a share by 10 to 60% of itself, and typically moves a centre by 0.1 eV, or by 0.3 for an early metal's d and 0.7 for a metal's p."}, "notes": ["Our DFT code projects the states on free atoms' orbitals, made orthogonal by Löwdin's method, and our own script averages over energy, so counts and shares are approximate.", "A shell's centre is the mean energy of the middle 80% of its filled states, over all its element's atoms, and its marks are the means around their 10% and 90% points. Its count includes its share of the bonds, so a formally empty shell has one too.", "Energies are from the Fermi level, and states are counted down to −17 eV. A shell may have gaps between its marks, so its centre is a mean and needn't be a level. Weight in a distant band can pull a mark far out, and the centre too.", "Densities of states are of both spins, and are converged to about 5%, except beside narrow peaks and in dips. Those at the Fermi level are averaged over about 0.1 eV, so beside a steep edge they take in its tail.", "The rest of the states lies in shells that aren't named, such as most elements' outer s, or in no orbital, as between the atoms. Most metals' empty p shells aren't projected on, so their neighbours' counts and shares take in part of that weight.", "These states are calculated without spin–orbit coupling, which would split Hf 5d and Se 4p."], "values": {"filled_shells": {"Hf 5d": {"electrons_per_atom": 2.9, "centre_eV": null, "lower_mark_eV": null, "upper_mark_eV": -0.6}, "P 3p": {"electrons_per_atom": 3.8, "centre_eV": -4.85, "lower_mark_eV": -6.4, "upper_mark_eV": -3.1}, "Se 4p": {"electrons_per_atom": 4.5, "centre_eV": -3.62, "lower_mark_eV": -5.5, "upper_mark_eV": -1.8}}, "states_at_the_fermi_level_per_eV_per_atom": 0.28, "mean_states_per_eV_per_atom_in_ranges_from_the_fermi_level": {"−1.5 to 0 eV": 0.24, "−0.3 to 0 eV": 0.31, "0 to 0.3 eV": 0.26, "0 to 1.5 eV": 0.33}, "shares_at_the_fermi_level_percent": {"Hf 5d": 73, "Se 4p": 20, "P 3p": 1, "the rest": 6}, "states_at_the_fermi_level_per_eV_per_atom_of_its_element": {"Hf 5d": 0.52, "P 3p": 0.034, "Se 4p": 0.11}}, "structure": {"cell": {"a": 16.412, "b": 3.712, "c": 7.556, "beta": 102.48}, "sites": [["Hf", "4i", 0.1581, 0, 0.0803], ["Hf", "4i", 0.499, 0, 0.7672], ["P", "2a", 0, 0, 0], ["Se", "2c", 0, 0, 0.5], ["Se", "4i", 0.3299, 0, 0.1751], ["Se", "4i", 0.3341, 0, 0.6669]], "relaxed_in": "r²SCAN", "starting_structure": "a calculated one from the Alexandria database"}, "ground_state": {"method": "r²SCAN", "program": "our DFT code", "energy_above_hull_meV_per_atom": 36, "magnetic_order": "none"}, "notes_on_the_results": {"notes": ["Part of Hf 5d lies far down, among the s bands, which pull its lower mark down to −10.4 eV, and can pull its centre too, which comes out at −3.90 eV, so neither is given as a value.", "Within 1.5 eV of the Fermi level the density of states, per eV and atom and averaged over about 0.1 eV, is highest (0.71) at the upper end of that range. Within 1.5 eV of the Fermi level it is lowest (0.15) at −1.10 eV."]}, "run_times": {"this_property": ["Our DFT code, r²SCAN single point with density of states (10 atoms, 500 k-points, 2,916-point k-mesh for the density of states): 1.7 min on 16 vCPUs (AMD EPYC)."]}}